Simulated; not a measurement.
{"formula": "AgCuAl2S4", "space_group": "I-42m", "property": "point defect", "of": {"defect": "Al vacancy"}, "method": {"name": "HSE06 supercell at one k-point, with the atoms held where r²SCAN left them after a search in PBEsol, and corrected for its size", "program": "VASP 6.6.1, with our DFT code for the band gap and the permittivities, and pydefect 0.10.1 for the correction"}, "notes": ["Charges from +1 to −3 were calculated, in a supercell of 48 atoms whose images lie 10.1 Å apart. There, at one mean-value k-point, away from Γ, VASP relaxed 28 defect structures with PBEsol, and then, with r²SCAN, the best at each charge that the defect held. A relaxation stops, often at its first step in the second functional, once it is predicted to gain under 4 meV more in the first or 8 meV in the second, and that gain is counted. One that runs out of steps may have up to 50 meV left. The size correction (after Kumagai and Oba) uses a static permittivity of 7.4 to 7.9 by axis.", "At a charge of −1 or above, the vacancy's holes can bond the anions around it in many ways. So further starting structures brought those anions together, or moved one towards the empty site. The most promising new structures, if any, were also relaxed in r²SCAN, and count where it finds them clearly lower. A still lower one isn't ruled out.", "Each charge's spin was chosen at a k-point that splits degenerate levels, and in PBEsol unless another came close there, so a higher one may be the true one. Only the nearest neighbours are listed, so longer bonds may be left out.", "The remaining notes are on the crystal's structure and ground state.", "r²SCAN puts Cu's and Ag's filled d levels too high, so such a compound's gap is typically 0.6 to 1.1 eV too narrow, and can close."], "caution": "Some of these results are doubtful; see the notes after them.", "values": {"host_band_gap_eV": 2.58, "stable_charges": null, "transition_levels": [{"charges": "+1/0", "above_valence_band_eV": null, "below_conduction_band_eV": null}, {"charges": "0/-1", "above_valence_band_eV": null, "below_conduction_band_eV": null}, {"charges": "-1/-2", "above_valence_band_eV": null, "below_conduction_band_eV": null}, {"charges": "-2/-3", "above_valence_band_eV": 1.43, "below_conduction_band_eV": 1.15}]}, "structure": {"cell": {"a": 5.307, "c": 11.192}, "sites": [["Ag", "2a", 0, 0, 0], ["Cu", "2b", 0, 0, 0.5], ["Al", "4d", 0, 0.5, 0.25], ["S", "8i", 0.2329, 0.2329, 0.3651]], "relaxed_in": "r²SCAN", "starting_structure": "a calculated one from the Alexandria database"}, "ground_state": {"method": "r²SCAN", "program": "our DFT code", "energy_above_hull_meV_per_atom": 39, "magnetic_order": "none"}, "notes_on_the_results": {"notes": ["VASP then ran HSE06 on five of the defect's structures and on the perfect cell, with the atoms held. Those are the states that were stable in r²SCAN or might become so, and the hybrid hasn't tested any other charge. The valence-band top is the perfect cell's highest level, moved by r²SCAN's step from its k-point to the true top, and the gap of 2.6 eV is HSE06's by our DFT code.", "The study in r²SCAN has these doubts. The closed shell at a charge of −1 came out unstable beside a stable open one, from whose structure it wasn't started. So a lower form or spin of it may have been missed, and its energy and levels aren't settled. The charge 0 misses being stable by 0.20 eV. But its hole is taken to move with the valence-band top from r²SCAN to HSE06, which adds 0.71 eV, while those at +1 aren't, in much the same structure. So it may be stable, and its energy and levels aren't settled. That charge may be the lowest in mid-gap, so the energy there isn't settled. With the Fermi level at the conduction-band bottom, Cu on Al's site and a distant vacancy of Cu together cost 1.8 eV less, so there this vacancy may turn into such a pair. Whether a charge more positive than 0 is stable isn't known, since that turns on an energy that this method can't give. The hybrid ran only on its structures, so a level beside a charge of −1 isn't settled here either.", "A hybrid can put a charge's structures and spins in another order than r²SCAN does, and tends to favour bonds between anions. So any other one that r²SCAN had relaxed was to be repeated too, if by r²SCAN's differences of energy it would come within 0.2 eV of being stable in HSE06, or within 0.8 eV where it has more such bonds than r²SCAN's choice. That added one run, at a charge of 0, but that changes none of the stable states.", "The level (−2/−3) lies 1.43 eV above the valence-band top and 1.15 eV below the conduction-band bottom.", "At a charge of −3, its 4 nearest S (at first 2.28 Å away) move about 0.05 Å outwards. At a charge of −2, with one unpaired electron and 58% of the atoms' spin on four Cu and four S, its 4 nearest S (at first 2.28 Å away) move by under 0.05 Å on average. At a charge of −1, one S atom nearby moves 1.0 Å towards the site, and then has 1 S at 2.22 Å, 1 Al at 2.33 Å and 1 Ag at 2.50 Å, while one other S atom moves 0.5 Å towards the site. At a charge of 0, with three unpaired electrons and 66% of the atoms' spin on four Cu and four S, its 4 nearest S (at first 2.28 Å away) move about 0.05 Å inwards. At a charge of +1, with four unpaired electrons and 69% of the atoms' spin on four Cu and four S, its 4 nearest S (at first 2.28 Å away) move about 0.05 Å inwards.", "HSE06 often makes so wide a gap too narrow, by a few tenths of an eV or, in the widest, by over 2 eV, so levels may lie further from one edge or both than is given, and one just inside the true gap may be missed.", "Separate calculations, on this crystal or similar ones, suggest that, at a charge of 0, −1, −2 or −3, the vacancy may have a lower structure than this search found, in which an atom of another element has left its own site for the empty one. So the values that this is estimated to change most aren't given, and others may be off by some tenths of an eV. The other values and notes are for the structures that were found, which may persist behind a barrier that wasn't calculated."], "on_the_method": {"known_error": "This sort of defect wasn't checked systematically, but donors' levels deeper than 0.1 eV were 0.3 eV from measured ones on average, and anion vacancies' 0.5 eV."}}, "run_times": {"this_property": ["Our DFT code, r²SCAN single point (8 atoms, 75 k-points): 5 s on 4 vCPUs (Intel Xeon 6975P-C).", "Our DFT code, HSE06 single point with band energies (8 atoms, 75 k-points, bands at 2 k-points): 33 s on 16 vCPUs (AMD EPYC).", "Our DFT code, r²SCAN single point with band energies (8 atoms, 147 k-points, bands at 4 k-points): 4 s on 4 vCPUs (Intel Xeon 6975P-C).", "Our DFT code, r²SCAN DFPT Γ-point phonons, permittivity and Born charges with their ground state (8 atoms, 5×5×5 k-mesh, further k-points of its own for the field's response): 32 s on 16 vCPUs (AMD EPYC).", "pydefect, finite-size charge corrections, 34 runs: 2 to 3 s each on 4 vCPUs, summing to 78 s.", "Its runs, timed or not, include those on the perfect crystal, and the semilocal search for the defect's structures."]}}